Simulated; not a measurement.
{"formula": "AgSbH2F8", "space_group": "P-1", "property": "orbital make-up of the electronic states", "method": {"name": "r²SCAN+rVV10, with Löwdin's projections of the states", "program": "our DFT code", "known_error": "In our tests on 61 crystals, our DFT code and VASP agreed within 0.05 eV on a centre and 1 point on a share nine times in ten, but another choice of orbitals often changes a share by 10 to 60% of itself, and typically moves a centre by 0.1 eV, or by 0.3 for an early metal's d and 0.7 for a metal's p."}, "notes": ["Our DFT code projects the states on free atoms' orbitals, made orthogonal by Löwdin's method, and our own script averages over energy, so counts and shares are approximate.", "A shell's centre is the mean energy of the middle 80% of its filled states, over all its element's atoms, and its marks are the means around their 10% and 90% points. Its count includes its share of the bonds, so a formally empty shell has one too.", "What a shell has below the lowest energy that is counted, as in the 2s bands of N, O and F, is left out, so its count can be short.", "Energies are from the valence-band top, and states are counted down to −12 eV, or −17 for Sb 5s. A shell may have gaps between its marks, so its centre is a mean and needn't be a level. Weight in a distant band can pull a mark far out, and the centre too.", "The shares of the highest filled and the lowest empty state are means over any states that are degenerate with them. Those within 0.3 eV can differ, since a flatter band nearby can outweigh that state.", "These states are calculated without spin–orbit coupling, which would split Sb 5p.", "The remaining notes are on the crystal's structure and ground state.", "r²SCAN+rVV10 puts Cu's and Ag's filled d levels too high, so such a compound's gap is typically 1 to 2 eV too narrow, and can close."], "caution": "Some of these results are doubtful; see the notes after them.", "structure": {"cell": {"a": 4.707, "b": 4.752, "c": 7.098, "alpha": 90.98, "beta": 94.48, "gamma": 108.4}, "sites": [["Ag", "1a", 0, 0, 0], ["Sb", "1b", 0, 0, 0.5], ["H", "2i", 0.3255, 0.5833, 0.8235], ["F", "2i", 0.2157, 0.2269, 0.3085], ["F", "2i", 0.2475, 0.7595, 0.5079], ["F", "2i", 0.2527, 0.2499, 0.7027], ["F", "2i", 0.335, 0.6992, 0.9348]], "relaxed_in": "r²SCAN+rVV10", "starting_structure": "a calculated one from the Alexandria database"}, "values": {"filled_shells": {"Ag 4d": {"electrons_per_atom": 10.0, "centre_eV": -0.49, "lower_mark_eV": -1.5, "upper_mark_eV": 0.0}, "Sb 5s": {"electrons_per_atom": 0.6, "centre_eV": -9.32, "lower_mark_eV": -9.4, "upper_mark_eV": -8.8}, "Sb 5p": {"electrons_per_atom": 0.8, "centre_eV": -6.07, "lower_mark_eV": -6.7, "upper_mark_eV": -4.7}, "H 1s": {"electrons_per_atom": 0.2, "centre_eV": -7.45, "lower_mark_eV": -8.0, "upper_mark_eV": -6.5}, "F 2p": {"electrons_per_atom": 5.6, "centre_eV": -4.12, "lower_mark_eV": -6.8, "upper_mark_eV": -2.9}}, "shares_within_0.3_eV_of_the_valence_band_top_percent": {"Ag 4d": 88, "F 2p": 11, "the rest": 1}, "shares_within_0.3_eV_of_the_conduction_band_bottom_percent": {"Sb 5s": 30, "F 2p": 20, "H 1s": 6, "the rest": 43}, "shares_of_the_highest_filled_state_percent": {"Ag 4d": 86, "F 2p": 13, "the rest": 1}, "shares_of_the_lowest_empty_state_percent": {"Sb 5s": 29, "F 2p": 18, "H 1s": 7, "the rest": 46}}, "ground_state": {"method": "r²SCAN+rVV10", "program": "our DFT code", "energy_above_hull_meV_per_atom": 40, "magnetic_order": "none"}, "notes_on_the_results": {"notes": ["The rest of the states lies in shells that aren't named, such as most elements' outer s, or in no orbital, as between the atoms. At the conduction-band bottom it is so large that the named shells are a poor description. Most metals' empty p shells aren't projected on, so their neighbours' counts and shares take in part of that weight."]}, "run_times": {"this_property": ["Our DFT code, r²SCAN+rVV10 single point with density of states (12 atoms, 144 k-points, 1,248-point k-mesh for the density of states): 28 s on 16 vCPUs (Intel Xeon)."]}}